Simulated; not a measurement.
{"formula": "Fe(OH)Br", "space_group": "C2/m", "property": "Bader charges", "method": {"name": "r²SCAN+U+rVV10 (U = 2.5 eV on Fe), with Bader's analysis of the density", "program": "our DFT code", "known_error": "In our tests on over 100 crystals, our DFT code's and VASP's mean charges of an element differed by 0.01 e in the median, and by about 0.3 e at most, in perchlorates, where our DFT code's match a calculation with all the electrons."}, "notes": ["A Bader charge is not an oxidation state: in a salt it's usually smaller, and in an alloy it also counts how the atoms share the space.", "Our own script averages the atoms' charges, and gives any maximum of the density on a bond between two like atoms of a non-metal or metalloid to those atoms.", "The remaining notes are on the crystal's structure and ground state.", "In our tests on oxides, the gap in r²SCAN with a U missed measured ones by 0.5 eV on average, and was about as often too wide as too narrow.", "r²SCAN+U+rVV10 can choose the wrong magnetic order, or give one to a crystal that really has none."], "caution": "The crystal's structure or ground state is in some doubt; see the notes after the results.", "structure": {"cell": {"a": 11.76, "b": 3.548, "c": 5.993, "beta": 109.72}, "sites": [["Fe", "4i", 0.238, 0, 0.2733], ["O", "4i", 0.3325, 0, 0.6489], ["H", "4i", 0.4199, 0, 0.6996], ["Br", "4i", 0.1069, 0, 0.8192]], "relaxed_in": "r²SCAN+U+rVV10 (U = 2.5 eV on Fe)", "starting_structure": "a calculated one, made by putting other elements into a structure from the Materials Project or the Crystallography Open Database and relaxing it with the learned potential PET-OMat"}, "values": {"mean_charges_e": {"Fe": 1.4, "O": -1.31, "H": 0.59, "Br": -0.68}, "mean_basin_volumes_Å3": {"Fe": 11.0, "O": 14.2, "H": 2.5, "Br": 31.2}}, "ground_state": {"method": "r²SCAN+U+rVV10", "program": "our DFT code", "energy_above_hull_meV_per_atom": 0, "magnetic_order": "antiferromagnetic"}, "notes_on_the_results": {"notes": ["The remaining notes are on the crystal's structure and ground state.", "The lowest calculated mixture of competing phases rests on the fitted energy of Fe, with which that metal's compounds are usually off by 0.1 eV for each of its atoms, and seldom by over 0.3. Alloys and other metal-rich compounds of Fe are left out in r²SCAN+U+rVV10, and one of them might lower the mixture."]}, "run_times": {"this_property": ["Our DFT code, r²SCAN+U+rVV10 single point with Bader charges (16 atoms, 240 k-points, spin-polarised): 30 s on 16 vCPUs (AMD EPYC)."]}}